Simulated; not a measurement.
{"series": "on several surfaces: SiI₄ binds at X–H and loses I as HI", "what_changes": "the surface", "about": "These values are gathered from the members' own records, and the series may have further members that aren't given here. A pair of members is compared in the methods that have both. The methods disagree on it if two put it in opposite orders, each by more than any stated margin, and it's otherwise too close to tell if one is within that margin. Signs are counted likewise. A percentage is null where the mean size is within the margin. Agreement between methods doesn't show that they're right.", "quantities": [{"quantity": "the barrier from the lowest earlier minimum on the surface to the saddle, in eV", "methods_and_checks": [{"for": ["Si(100)-(2×1), with one H on each dimer atom"], "about": "Plane-wave PAW DFT on slabs in VASP 6.6.1, with no zero-point terms. A learned potential proposed the structures, r²SCAN+rVV10 converged them, and any other method is a single point on those. This sort of step hasn't been checked against measurements. Where 17 of our saddles' energies from the gas were set against experiments, mostly for small molecules on silicon and metals, r²SCAN+rVV10 was off by 0.38 eV on average (70% of their mean size), and too low in 16. On the same structures the error was 0.30 eV (55%) in rev-vdW-DF2, 0.28 eV (51%) in RPBE. These checks, and any counts of repeated searches, are from calculations in our DFT code, another code. On our DFT code's structures for 81 cases, VASP's barriers and energies differed from that code's by a mean 0.016 eV in r²SCAN+rVV10 (1.4% of their mean size), by 0.009 eV or less in HSE06-D3(BJ) and RPBE (under 1%), and by 0.031 eV in rev-vdW-DF2 (3%). In the 38 quickest of 64 cases that were repeated whole, r²SCAN+rVV10's values differed by a median 0.013 eV (1%). But three of those searches ended with another path or site, and had values up to fourfold, or 1.5 eV, apart. RPBE has no dispersion term, so can put a state that dispersion binds, as it does a large adsorbed molecule, far too high. The methods' agreement is therefore also counted without it. A value “on a cluster” is a hybrid's on the slab, corrected to the named method on a cluster that is cut from it, and so isn't independent of that hybrid's."}, {"for": ["amorphous SiO₂ with 4.1 OH per nm²", "α-cristobalite SiO₂(101) with 4.9 single silanols per nm²"], "about": "Plane-wave PAW DFT on slabs in VASP 6.6.1, with no zero-point terms. A learned potential proposed the structures, r²SCAN+rVV10 converged them, and any other method is a single point on those. This sort of step missed our check against measurements. Against 4 measured apparent activation energies, of silanes with silica's OH and of water with Al–CH₃, with zero-point terms added, r²SCAN+rVV10 was off by 0.27 eV on average (31% of their mean size), and too low in 2. On the same structures the error was 0.26 eV (30%) in HSE06-D3(BJ), 0.28 eV (33%) in rev-vdW-DF2, 0.48 eV (56%) in RPBE. Of 5 differences over 0.3 eV between those cases, r²SCAN+rVV10 had the right sign in 3, and was off by 0.45 eV (55%) on average. One reference was measured in supercritical CO₂, and one is our slope through two measured rates. No barrier of a metal precursor, or on a nitride, was checked. As a rough test of energies, one molecule's ligand exchanges in r²SCAN+rVV10 released this share of a whole cycle's measured heat, which includes the film's condensation: 72% for Al₂O₃. These checks, and any counts of repeated searches, are from calculations in our DFT code, another code. On our DFT code's structures for 81 cases, VASP's barriers and energies differed from that code's by a mean 0.016 eV in r²SCAN+rVV10 (1.4% of their mean size), by 0.009 eV or less in HSE06-D3(BJ) and RPBE (under 1%), and by 0.031 eV in rev-vdW-DF2 (3%). In the 38 quickest of 64 cases that were repeated whole, r²SCAN+rVV10's values differed by a median 0.013 eV (1%). But three of those searches ended with another path or site, and had values up to fourfold, or 1.5 eV, apart. RPBE has no dispersion term, so can put a state that dispersion binds, as it does a large adsorbed molecule, far too high. The methods' agreement is therefore also counted without it. A value “on a cluster” is a hybrid's on the slab, corrected to the named method on a cluster that is cut from it, and so isn't independent of that hybrid's."}, {"for": ["hydroxylated monoclinic HfO₂(-111), with 2.3 terminal OH and 2.3 bridging OH per nm²", "hydroxylated α-Al₂O₃(0001), with 15.3 bridging OH per nm²"], "about": "Plane-wave PAW DFT on slabs in VASP 6.6.1, with no zero-point terms. A learned potential proposed the structures, r²SCAN+rVV10 converged them, and any other method is a single point on those. This sort of step missed our check against measurements. Against 4 measured apparent activation energies, of silanes with silica's OH and of water with Al–CH₃, with zero-point terms added, r²SCAN+rVV10 was off by 0.27 eV on average (31% of their mean size), and too low in 2. On the same structures the error was 0.26 eV (30%) in HSE06-D3(BJ), 0.28 eV (33%) in rev-vdW-DF2, 0.48 eV (56%) in RPBE. Of 5 differences over 0.3 eV between those cases, r²SCAN+rVV10 had the right sign in 3, and was off by 0.45 eV (55%) on average. One reference was measured in supercritical CO₂, and one is our slope through two measured rates. No barrier of a metal precursor, or on a nitride, was checked. As a rough test of energies, one molecule's ligand exchanges in r²SCAN+rVV10 released this share of a whole cycle's measured heat, which includes the film's condensation: 72% for Al₂O₃. These checks, and any counts of repeated searches, are from calculations in our DFT code, another code. On our DFT code's structures for 81 cases, VASP's barriers and energies differed from that code's by a mean 0.016 eV in r²SCAN+rVV10 (1.4% of their mean size), by 0.009 eV or less in HSE06-D3(BJ) and RPBE (under 1%), and by 0.031 eV in rev-vdW-DF2 (3%). In the 38 quickest of 64 cases that were repeated whole, r²SCAN+rVV10's values differed by a median 0.013 eV (1%). But three of those searches ended with another path or site, and had values up to fourfold, or 1.5 eV, apart. RPBE has no dispersion term, so can put a state that dispersion binds, as it does a large adsorbed molecule, far too high. The methods' agreement is therefore also counted without it."}], "members": [{"member": "Si(100)-(2×1), with one H on each dimer atom", "note": "Its own record lists a doubt.", "r²SCAN+rVV10": 1.91, "HSE06-D3(BJ)": 1.73, "rev-vdW-DF2": 1.68, "RPBE": 2.49, "ωB97M-V on a cluster": 2.0}, {"member": "amorphous SiO₂ with 4.1 OH per nm²", "note": "It lies at whichever site of one amorphous patch its own search chose, so a difference from another member can be that of their sites.", "r²SCAN+rVV10": 1.21, "HSE06-D3(BJ)": 1.42, "rev-vdW-DF2": 1.18, "RPBE": 0.89, "ωB97M-V on a cluster": 1.44}, {"member": "hydroxylated monoclinic HfO₂(-111), with 2.3 terminal OH and 2.3 bridging OH per nm²", "note": "Its own record lists a doubt. Its barrier is out of a deeper well, in which a ligand has passed to the surface.", "r²SCAN+rVV10": 0.7, "HSE06-D3(BJ)": 0.77, "rev-vdW-DF2": 0.6, "RPBE": 0.4}, {"member": "hydroxylated α-Al₂O₃(0001), with 15.3 bridging OH per nm²", "r²SCAN+rVV10": 1.34, "HSE06-D3(BJ)": 1.23, "rev-vdW-DF2": 1.2, "RPBE": 1.65}, {"member": "α-cristobalite SiO₂(101) with 4.9 single silanols per nm²", "r²SCAN+rVV10": 1.09, "CCSD(T) on a cluster": 1.16, "HSE06-D3(BJ)": 1.1, "rev-vdW-DF2": 1.03, "RPBE": 1.23, "ωB97M-V on a cluster": 1.11}], "agreement": {"margin": 0.03, "all methods but RPBE and ωB97M-V on a cluster and CCSD(T) on a cluster": {"on_each_member's_sign": {"agree": 5, "disagree": 0}, "on_each_pair's_order": {"agree": 9, "disagree": 1}}, "all methods": {"on_each_member's_sign": {"agree": 5, "disagree": 0}, "on_each_pair's_order": {"agree": 8, "disagree": 2}}, "HSE06-D3(BJ) against r²SCAN+rVV10": {"on_each_member's_sign": {"agree": 5, "disagree": 0}, "on_each_pair's_order": {"agree": 9, "disagree": 1}, "mean_difference": 0.0, "mean_absolute_difference_as_percent_of_the_mean_size": 9.3, "mean_absolute_difference_in_changes_between_members_as_percent_of_their_mean_size": 36.0}, "rev-vdW-DF2 against r²SCAN+rVV10": {"on_each_member's_sign": {"agree": 5, "disagree": 0}, "on_each_pair's_order": {"agree": 9, "disagree": 0, "too_close_to_tell": 1}, "mean_difference": -0.112, "mean_absolute_difference_as_percent_of_the_mean_size": 9.0, "mean_absolute_difference_in_changes_between_members_as_percent_of_their_mean_size": 18.0}, "RPBE against r²SCAN+rVV10": {"on_each_member's_sign": {"agree": 5, "disagree": 0}, "on_each_pair's_order": {"agree": 9, "disagree": 1}, "mean_difference": 0.082, "mean_absolute_difference_as_percent_of_the_mean_size": 26.4, "mean_absolute_difference_in_changes_between_members_as_percent_of_their_mean_size": 90.3}, "ωB97M-V on a cluster against r²SCAN+rVV10": {"on_each_member's_sign": {"agree": 3, "disagree": 0}, "on_each_pair's_order": {"agree": 3, "disagree": 0}, "mean_difference": 0.113, "mean_absolute_difference_as_percent_of_the_mean_size": 8.1, "mean_absolute_difference_in_changes_between_members_as_percent_of_their_mean_size": 25.6}}}, {"quantity": "the largest rise on the whole way from the reactants to the products, any desorption included, in eV", "methods_and_checks": [{"for": ["Si(100)-(2×1), with one H on each dimer atom"], "about": "Plane-wave PAW DFT on slabs in VASP 6.6.1, with no zero-point terms. A learned potential proposed the structures, r²SCAN+rVV10 converged them, and any other method is a single point on those. This sort of step hasn't been checked against measurements. Where 17 of our saddles' energies from the gas were set against experiments, mostly for small molecules on silicon and metals, r²SCAN+rVV10 was off by 0.38 eV on average (70% of their mean size), and too low in 16. On the same structures the error was 0.30 eV (55%) in rev-vdW-DF2, 0.28 eV (51%) in RPBE. These checks, and any counts of repeated searches, are from calculations in our DFT code, another code. On our DFT code's structures for 81 cases, VASP's barriers and energies differed from that code's by a mean 0.016 eV in r²SCAN+rVV10 (1.4% of their mean size), by 0.009 eV or less in HSE06-D3(BJ) and RPBE (under 1%), and by 0.031 eV in rev-vdW-DF2 (3%). In the 38 quickest of 64 cases that were repeated whole, r²SCAN+rVV10's values differed by a median 0.013 eV (1%). But three of those searches ended with another path or site, and had values up to fourfold, or 1.5 eV, apart. RPBE has no dispersion term, so can put a state that dispersion binds, as it does a large adsorbed molecule, far too high. The methods' agreement is therefore also counted without it. A value “on a cluster” is a hybrid's on the slab, corrected to the named method on a cluster that is cut from it, and so isn't independent of that hybrid's."}, {"for": ["amorphous SiO₂ with 4.1 OH per nm²", "α-cristobalite SiO₂(101) with 4.9 single silanols per nm²"], "about": "Plane-wave PAW DFT on slabs in VASP 6.6.1, with no zero-point terms. A learned potential proposed the structures, r²SCAN+rVV10 converged them, and any other method is a single point on those. This sort of step missed our check against measurements. Against 4 measured apparent activation energies, of silanes with silica's OH and of water with Al–CH₃, with zero-point terms added, r²SCAN+rVV10 was off by 0.27 eV on average (31% of their mean size), and too low in 2. On the same structures the error was 0.26 eV (30%) in HSE06-D3(BJ), 0.28 eV (33%) in rev-vdW-DF2, 0.48 eV (56%) in RPBE. Of 5 differences over 0.3 eV between those cases, r²SCAN+rVV10 had the right sign in 3, and was off by 0.45 eV (55%) on average. One reference was measured in supercritical CO₂, and one is our slope through two measured rates. No barrier of a metal precursor, or on a nitride, was checked. As a rough test of energies, one molecule's ligand exchanges in r²SCAN+rVV10 released this share of a whole cycle's measured heat, which includes the film's condensation: 72% for Al₂O₃. These checks, and any counts of repeated searches, are from calculations in our DFT code, another code. On our DFT code's structures for 81 cases, VASP's barriers and energies differed from that code's by a mean 0.016 eV in r²SCAN+rVV10 (1.4% of their mean size), by 0.009 eV or less in HSE06-D3(BJ) and RPBE (under 1%), and by 0.031 eV in rev-vdW-DF2 (3%). In the 38 quickest of 64 cases that were repeated whole, r²SCAN+rVV10's values differed by a median 0.013 eV (1%). But three of those searches ended with another path or site, and had values up to fourfold, or 1.5 eV, apart. RPBE has no dispersion term, so can put a state that dispersion binds, as it does a large adsorbed molecule, far too high. The methods' agreement is therefore also counted without it. A value “on a cluster” is a hybrid's on the slab, corrected to the named method on a cluster that is cut from it, and so isn't independent of that hybrid's."}, {"for": ["hydroxylated monoclinic HfO₂(-111), with 2.3 terminal OH and 2.3 bridging OH per nm²", "hydroxylated α-Al₂O₃(0001), with 15.3 bridging OH per nm²"], "about": "Plane-wave PAW DFT on slabs in VASP 6.6.1, with no zero-point terms. A learned potential proposed the structures, r²SCAN+rVV10 converged them, and any other method is a single point on those. This sort of step missed our check against measurements. Against 4 measured apparent activation energies, of silanes with silica's OH and of water with Al–CH₃, with zero-point terms added, r²SCAN+rVV10 was off by 0.27 eV on average (31% of their mean size), and too low in 2. On the same structures the error was 0.26 eV (30%) in HSE06-D3(BJ), 0.28 eV (33%) in rev-vdW-DF2, 0.48 eV (56%) in RPBE. Of 5 differences over 0.3 eV between those cases, r²SCAN+rVV10 had the right sign in 3, and was off by 0.45 eV (55%) on average. One reference was measured in supercritical CO₂, and one is our slope through two measured rates. No barrier of a metal precursor, or on a nitride, was checked. As a rough test of energies, one molecule's ligand exchanges in r²SCAN+rVV10 released this share of a whole cycle's measured heat, which includes the film's condensation: 72% for Al₂O₃. These checks, and any counts of repeated searches, are from calculations in our DFT code, another code. On our DFT code's structures for 81 cases, VASP's barriers and energies differed from that code's by a mean 0.016 eV in r²SCAN+rVV10 (1.4% of their mean size), by 0.009 eV or less in HSE06-D3(BJ) and RPBE (under 1%), and by 0.031 eV in rev-vdW-DF2 (3%). In the 38 quickest of 64 cases that were repeated whole, r²SCAN+rVV10's values differed by a median 0.013 eV (1%). But three of those searches ended with another path or site, and had values up to fourfold, or 1.5 eV, apart. RPBE has no dispersion term, so can put a state that dispersion binds, as it does a large adsorbed molecule, far too high. The methods' agreement is therefore also counted without it."}], "members": [{"member": "Si(100)-(2×1), with one H on each dimer atom", "note": "Its own record lists a doubt.", "r²SCAN+rVV10": 1.91, "HSE06-D3(BJ)": 1.73, "rev-vdW-DF2": 1.68, "RPBE": 2.79, "ωB97M-V on a cluster": 2.0}, {"member": "amorphous SiO₂ with 4.1 OH per nm²", "note": "It lies at whichever site of one amorphous patch its own search chose, so a difference from another member can be that of their sites.", "r²SCAN+rVV10": 1.21, "HSE06-D3(BJ)": 1.42, "rev-vdW-DF2": 1.18, "RPBE": 1.45, "ωB97M-V on a cluster": 1.44}, {"member": "hydroxylated monoclinic HfO₂(-111), with 2.3 terminal OH and 2.3 bridging OH per nm²", "note": "Its own record lists a doubt. Its barrier is out of a deeper well, in which a ligand has passed to the surface.", "r²SCAN+rVV10": 1.14, "HSE06-D3(BJ)": 1.35, "rev-vdW-DF2": 1.01, "RPBE": 0.57}, {"member": "hydroxylated α-Al₂O₃(0001), with 15.3 bridging OH per nm²", "r²SCAN+rVV10": 1.34, "HSE06-D3(BJ)": 1.23, "rev-vdW-DF2": 1.2, "RPBE": 1.91}, {"member": "α-cristobalite SiO₂(101) with 4.9 single silanols per nm²", "r²SCAN+rVV10": 1.09, "CCSD(T) on a cluster": 1.16, "HSE06-D3(BJ)": 1.1, "rev-vdW-DF2": 1.03, "RPBE": 1.55, "ωB97M-V on a cluster": 1.11}], "agreement": {"margin": 0.03, "all methods but RPBE and ωB97M-V on a cluster and CCSD(T) on a cluster": {"on_each_member's_sign": {"agree": 5, "disagree": 0}, "on_each_pair's_order": {"agree": 7, "disagree": 2, "too_close_to_tell": 1}}, "all methods": {"on_each_member's_sign": {"agree": 5, "disagree": 0}, "on_each_pair's_order": {"agree": 6, "disagree": 4}}, "HSE06-D3(BJ) against r²SCAN+rVV10": {"on_each_member's_sign": {"agree": 5, "disagree": 0}, "on_each_pair's_order": {"agree": 8, "disagree": 2}, "mean_difference": 0.028, "mean_absolute_difference_as_percent_of_the_mean_size": 10.8, "mean_absolute_difference_in_changes_between_members_as_percent_of_their_mean_size": 59.8}, "rev-vdW-DF2 against r²SCAN+rVV10": {"on_each_member's_sign": {"agree": 5, "disagree": 0}, "on_each_pair's_order": {"agree": 8, "disagree": 0, "too_close_to_tell": 2}, "mean_difference": -0.118, "mean_absolute_difference_as_percent_of_the_mean_size": 8.8, "mean_absolute_difference_in_changes_between_members_as_percent_of_their_mean_size": 26.1}, "RPBE against r²SCAN+rVV10": {"on_each_member's_sign": {"agree": 5, "disagree": 0}, "on_each_pair's_order": {"agree": 8, "disagree": 2}, "mean_difference": 0.316, "mean_absolute_difference_as_percent_of_the_mean_size": 40.7, "mean_absolute_difference_in_changes_between_members_as_percent_of_their_mean_size": 175.5}, "ωB97M-V on a cluster against r²SCAN+rVV10": {"on_each_member's_sign": {"agree": 3, "disagree": 0}, "on_each_pair's_order": {"agree": 3, "disagree": 0}, "mean_difference": 0.113, "mean_absolute_difference_as_percent_of_the_mean_size": 8.1, "mean_absolute_difference_in_changes_between_members_as_percent_of_their_mean_size": 25.6}}}, {"quantity": "the saddle's energy from the gas, in eV", "methods_and_checks": [{"for": ["Si(100)-(2×1), with one H on each dimer atom"], "about": "Plane-wave PAW DFT on slabs in VASP 6.6.1, with no zero-point terms. A learned potential proposed the structures, r²SCAN+rVV10 converged them, and any other method is a single point on those. This sort of step hasn't been checked against measurements. Where 17 of our saddles' energies from the gas were set against experiments, mostly for small molecules on silicon and metals, r²SCAN+rVV10 was off by 0.38 eV on average (70% of their mean size), and too low in 16. On the same structures the error was 0.30 eV (55%) in rev-vdW-DF2, 0.28 eV (51%) in RPBE. These checks, and any counts of repeated searches, are from calculations in our DFT code, another code. On our DFT code's structures for 81 cases, VASP's barriers and energies differed from that code's by a mean 0.016 eV in r²SCAN+rVV10 (1.4% of their mean size), by 0.009 eV or less in HSE06-D3(BJ) and RPBE (under 1%), and by 0.031 eV in rev-vdW-DF2 (3%). In the 38 quickest of 64 cases that were repeated whole, r²SCAN+rVV10's values differed by a median 0.013 eV (1%). But three of those searches ended with another path or site, and had values up to fourfold, or 1.5 eV, apart. RPBE has no dispersion term, so can put a state that dispersion binds, as it does a large adsorbed molecule, far too high. The methods' agreement is therefore also counted without it. A value “on a cluster” is a hybrid's on the slab, corrected to the named method on a cluster that is cut from it, and so isn't independent of that hybrid's."}, {"for": ["amorphous SiO₂ with 4.1 OH per nm²", "α-cristobalite SiO₂(101) with 4.9 single silanols per nm²"], "about": "Plane-wave PAW DFT on slabs in VASP 6.6.1, with no zero-point terms. A learned potential proposed the structures, r²SCAN+rVV10 converged them, and any other method is a single point on those. This sort of step missed our check against measurements. Against 4 measured apparent activation energies, of silanes with silica's OH and of water with Al–CH₃, with zero-point terms added, r²SCAN+rVV10 was off by 0.27 eV on average (31% of their mean size), and too low in 2. On the same structures the error was 0.26 eV (30%) in HSE06-D3(BJ), 0.28 eV (33%) in rev-vdW-DF2, 0.48 eV (56%) in RPBE. Of 5 differences over 0.3 eV between those cases, r²SCAN+rVV10 had the right sign in 3, and was off by 0.45 eV (55%) on average. One reference was measured in supercritical CO₂, and one is our slope through two measured rates. No barrier of a metal precursor, or on a nitride, was checked. As a rough test of energies, one molecule's ligand exchanges in r²SCAN+rVV10 released this share of a whole cycle's measured heat, which includes the film's condensation: 72% for Al₂O₃. These checks, and any counts of repeated searches, are from calculations in our DFT code, another code. On our DFT code's structures for 81 cases, VASP's barriers and energies differed from that code's by a mean 0.016 eV in r²SCAN+rVV10 (1.4% of their mean size), by 0.009 eV or less in HSE06-D3(BJ) and RPBE (under 1%), and by 0.031 eV in rev-vdW-DF2 (3%). In the 38 quickest of 64 cases that were repeated whole, r²SCAN+rVV10's values differed by a median 0.013 eV (1%). But three of those searches ended with another path or site, and had values up to fourfold, or 1.5 eV, apart. RPBE has no dispersion term, so can put a state that dispersion binds, as it does a large adsorbed molecule, far too high. The methods' agreement is therefore also counted without it. A value “on a cluster” is a hybrid's on the slab, corrected to the named method on a cluster that is cut from it, and so isn't independent of that hybrid's."}, {"for": ["hydroxylated monoclinic HfO₂(-111), with 2.3 terminal OH and 2.3 bridging OH per nm²", "hydroxylated α-Al₂O₃(0001), with 15.3 bridging OH per nm²"], "about": "Plane-wave PAW DFT on slabs in VASP 6.6.1, with no zero-point terms. A learned potential proposed the structures, r²SCAN+rVV10 converged them, and any other method is a single point on those. This sort of step missed our check against measurements. Against 4 measured apparent activation energies, of silanes with silica's OH and of water with Al–CH₃, with zero-point terms added, r²SCAN+rVV10 was off by 0.27 eV on average (31% of their mean size), and too low in 2. On the same structures the error was 0.26 eV (30%) in HSE06-D3(BJ), 0.28 eV (33%) in rev-vdW-DF2, 0.48 eV (56%) in RPBE. Of 5 differences over 0.3 eV between those cases, r²SCAN+rVV10 had the right sign in 3, and was off by 0.45 eV (55%) on average. One reference was measured in supercritical CO₂, and one is our slope through two measured rates. No barrier of a metal precursor, or on a nitride, was checked. As a rough test of energies, one molecule's ligand exchanges in r²SCAN+rVV10 released this share of a whole cycle's measured heat, which includes the film's condensation: 72% for Al₂O₃. These checks, and any counts of repeated searches, are from calculations in our DFT code, another code. On our DFT code's structures for 81 cases, VASP's barriers and energies differed from that code's by a mean 0.016 eV in r²SCAN+rVV10 (1.4% of their mean size), by 0.009 eV or less in HSE06-D3(BJ) and RPBE (under 1%), and by 0.031 eV in rev-vdW-DF2 (3%). In the 38 quickest of 64 cases that were repeated whole, r²SCAN+rVV10's values differed by a median 0.013 eV (1%). But three of those searches ended with another path or site, and had values up to fourfold, or 1.5 eV, apart. RPBE has no dispersion term, so can put a state that dispersion binds, as it does a large adsorbed molecule, far too high. The methods' agreement is therefore also counted without it."}], "members": [{"member": "Si(100)-(2×1), with one H on each dimer atom", "note": "Its own record lists a doubt.", "r²SCAN+rVV10": 1.46, "HSE06-D3(BJ)": 0.97, "rev-vdW-DF2": 1.16, "RPBE": 2.79, "ωB97M-V on a cluster": 1.3}, {"member": "amorphous SiO₂ with 4.1 OH per nm²", "note": "It lies at whichever site of one amorphous patch its own search chose, so a difference from another member can be that of their sites.", "r²SCAN+rVV10": 0.42, "HSE06-D3(BJ)": 0.27, "rev-vdW-DF2": 0.4, "RPBE": 1.45, "ωB97M-V on a cluster": 0.32}, {"member": "hydroxylated monoclinic HfO₂(-111), with 2.3 terminal OH and 2.3 bridging OH per nm²", "note": "Its own record lists a doubt. Its barrier is out of a deeper well, in which a ligand has passed to the surface. Its saddle is very loose, or another motion's.", "r²SCAN+rVV10": -1.16, "HSE06-D3(BJ)": -1.69, "rev-vdW-DF2": -1.01, "RPBE": 0.57}, {"member": "hydroxylated α-Al₂O₃(0001), with 15.3 bridging OH per nm²", "r²SCAN+rVV10": 0.73, "HSE06-D3(BJ)": 0.32, "rev-vdW-DF2": 0.59, "RPBE": 1.91}, {"member": "α-cristobalite SiO₂(101) with 4.9 single silanols per nm²", "r²SCAN+rVV10": 0.46, "CCSD(T) on a cluster": 0.32, "HSE06-D3(BJ)": 0.21, "rev-vdW-DF2": 0.43, "RPBE": 1.55, "ωB97M-V on a cluster": 0.24}], "agreement": {"margin": 0.03, "all methods but RPBE and ωB97M-V on a cluster and CCSD(T) on a cluster": {"on_each_member's_sign": {"agree": 5, "disagree": 0}, "on_each_pair's_order": {"agree": 9, "disagree": 1}}, "all methods": {"on_each_member's_sign": {"agree": 4, "disagree": 1}, "on_each_pair's_order": {"agree": 9, "disagree": 1}}, "HSE06-D3(BJ) against r²SCAN+rVV10": {"on_each_member's_sign": {"agree": 5, "disagree": 0}, "on_each_pair's_order": {"agree": 9, "disagree": 1}, "mean_difference": -0.366, "mean_absolute_difference_as_percent_of_the_mean_size": 43.3, "mean_absolute_difference_in_changes_between_members_as_percent_of_their_mean_size": 18.0}, "rev-vdW-DF2 against r²SCAN+rVV10": {"on_each_member's_sign": {"agree": 5, "disagree": 0}, "on_each_pair's_order": {"agree": 9, "disagree": 0, "too_close_to_tell": 1}, "mean_difference": -0.068, "mean_absolute_difference_as_percent_of_the_mean_size": 15.1, "mean_absolute_difference_in_changes_between_members_as_percent_of_their_mean_size": 18.4}, "RPBE against r²SCAN+rVV10": {"on_each_member's_sign": {"agree": 4, "disagree": 1}, "on_each_pair's_order": {"agree": 10, "disagree": 0}, "mean_difference": 1.27, "mean_absolute_difference_as_percent_of_the_mean_size": 150.4, "mean_absolute_difference_in_changes_between_members_as_percent_of_their_mean_size": 29.5}, "ωB97M-V on a cluster against r²SCAN+rVV10": {"on_each_member's_sign": {"agree": 3, "disagree": 0}, "on_each_pair's_order": {"agree": 2, "disagree": 1}, "mean_difference": -0.16, "mean_absolute_difference_as_percent_of_the_mean_size": 20.5, "mean_absolute_difference_in_changes_between_members_as_percent_of_their_mean_size": 11.5}}}, {"quantity": "the adsorption energy, in eV", "methods_and_checks": [{"for": ["Si(100)-(2×1), with one H on each dimer atom"], "about": "Plane-wave PAW DFT on slabs in VASP 6.6.1, with no zero-point terms. A learned potential proposed the structures, r²SCAN+rVV10 converged them, and any other method is a single point on those. This sort of step hasn't been checked against measurements. Where 17 of our saddles' energies from the gas were set against experiments, mostly for small molecules on silicon and metals, r²SCAN+rVV10 was off by 0.38 eV on average (70% of their mean size), and too low in 16. On the same structures the error was 0.30 eV (55%) in rev-vdW-DF2, 0.28 eV (51%) in RPBE. These checks, and any counts of repeated searches, are from calculations in our DFT code, another code. On our DFT code's structures for 81 cases, VASP's barriers and energies differed from that code's by a mean 0.016 eV in r²SCAN+rVV10 (1.4% of their mean size), by 0.009 eV or less in HSE06-D3(BJ) and RPBE (under 1%), and by 0.031 eV in rev-vdW-DF2 (3%). In the 38 quickest of 64 cases that were repeated whole, r²SCAN+rVV10's values differed by a median 0.013 eV (1%). But three of those searches ended with another path or site, and had values up to fourfold, or 1.5 eV, apart. RPBE has no dispersion term, so can put a state that dispersion binds, as it does a large adsorbed molecule, far too high. The methods' agreement is therefore also counted without it. A value “on a cluster” is a hybrid's on the slab, corrected to the named method on a cluster that is cut from it, and so isn't independent of that hybrid's."}, {"for": ["amorphous SiO₂ with 4.1 OH per nm²", "α-cristobalite SiO₂(101) with 4.9 single silanols per nm²"], "about": "Plane-wave PAW DFT on slabs in VASP 6.6.1, with no zero-point terms. A learned potential proposed the structures, r²SCAN+rVV10 converged them, and any other method is a single point on those. This sort of step missed our check against measurements. Against 4 measured apparent activation energies, of silanes with silica's OH and of water with Al–CH₃, with zero-point terms added, r²SCAN+rVV10 was off by 0.27 eV on average (31% of their mean size), and too low in 2. On the same structures the error was 0.26 eV (30%) in HSE06-D3(BJ), 0.28 eV (33%) in rev-vdW-DF2, 0.48 eV (56%) in RPBE. Of 5 differences over 0.3 eV between those cases, r²SCAN+rVV10 had the right sign in 3, and was off by 0.45 eV (55%) on average. One reference was measured in supercritical CO₂, and one is our slope through two measured rates. No barrier of a metal precursor, or on a nitride, was checked. As a rough test of energies, one molecule's ligand exchanges in r²SCAN+rVV10 released this share of a whole cycle's measured heat, which includes the film's condensation: 72% for Al₂O₃. These checks, and any counts of repeated searches, are from calculations in our DFT code, another code. On our DFT code's structures for 81 cases, VASP's barriers and energies differed from that code's by a mean 0.016 eV in r²SCAN+rVV10 (1.4% of their mean size), by 0.009 eV or less in HSE06-D3(BJ) and RPBE (under 1%), and by 0.031 eV in rev-vdW-DF2 (3%). In the 38 quickest of 64 cases that were repeated whole, r²SCAN+rVV10's values differed by a median 0.013 eV (1%). But three of those searches ended with another path or site, and had values up to fourfold, or 1.5 eV, apart. RPBE has no dispersion term, so can put a state that dispersion binds, as it does a large adsorbed molecule, far too high. The methods' agreement is therefore also counted without it. A value “on a cluster” is a hybrid's on the slab, corrected to the named method on a cluster that is cut from it, and so isn't independent of that hybrid's."}, {"for": ["hydroxylated monoclinic HfO₂(-111), with 2.3 terminal OH and 2.3 bridging OH per nm²", "hydroxylated α-Al₂O₃(0001), with 15.3 bridging OH per nm²"], "about": "Plane-wave PAW DFT on slabs in VASP 6.6.1, with no zero-point terms. A learned potential proposed the structures, r²SCAN+rVV10 converged them, and any other method is a single point on those. This sort of step missed our check against measurements. Against 4 measured apparent activation energies, of silanes with silica's OH and of water with Al–CH₃, with zero-point terms added, r²SCAN+rVV10 was off by 0.27 eV on average (31% of their mean size), and too low in 2. On the same structures the error was 0.26 eV (30%) in HSE06-D3(BJ), 0.28 eV (33%) in rev-vdW-DF2, 0.48 eV (56%) in RPBE. Of 5 differences over 0.3 eV between those cases, r²SCAN+rVV10 had the right sign in 3, and was off by 0.45 eV (55%) on average. One reference was measured in supercritical CO₂, and one is our slope through two measured rates. No barrier of a metal precursor, or on a nitride, was checked. As a rough test of energies, one molecule's ligand exchanges in r²SCAN+rVV10 released this share of a whole cycle's measured heat, which includes the film's condensation: 72% for Al₂O₃. These checks, and any counts of repeated searches, are from calculations in our DFT code, another code. On our DFT code's structures for 81 cases, VASP's barriers and energies differed from that code's by a mean 0.016 eV in r²SCAN+rVV10 (1.4% of their mean size), by 0.009 eV or less in HSE06-D3(BJ) and RPBE (under 1%), and by 0.031 eV in rev-vdW-DF2 (3%). In the 38 quickest of 64 cases that were repeated whole, r²SCAN+rVV10's values differed by a median 0.013 eV (1%). But three of those searches ended with another path or site, and had values up to fourfold, or 1.5 eV, apart. RPBE has no dispersion term, so can put a state that dispersion binds, as it does a large adsorbed molecule, far too high. The methods' agreement is therefore also counted without it."}], "members": [{"member": "Si(100)-(2×1), with one H on each dimer atom", "note": "Its own record lists a doubt.", "r²SCAN+rVV10": -0.45, "HSE06-D3(BJ)": -0.76, "rev-vdW-DF2": -0.52, "RPBE": 0.31, "ωB97M-V on a cluster": -0.7}, {"member": "amorphous SiO₂ with 4.1 OH per nm²", "note": "It lies at whichever site of one amorphous patch its own search chose, so a difference from another member can be that of their sites.", "r²SCAN+rVV10": -0.79, "HSE06-D3(BJ)": -1.15, "rev-vdW-DF2": -0.78, "RPBE": 0.56, "ωB97M-V on a cluster": -1.11}, {"member": "hydroxylated monoclinic HfO₂(-111), with 2.3 terminal OH and 2.3 bridging OH per nm²", "note": "Its own record lists a doubt. In its adsorbed state a bond of the surface's own has already changed. Its barrier is out of a deeper well, in which a ligand has passed to the surface.", "r²SCAN+rVV10": -1.31, "HSE06-D3(BJ)": -1.88, "rev-vdW-DF2": -1.11, "RPBE": 0.43}, {"member": "hydroxylated α-Al₂O₃(0001), with 15.3 bridging OH per nm²", "r²SCAN+rVV10": -0.62, "HSE06-D3(BJ)": -0.92, "rev-vdW-DF2": -0.6, "RPBE": 0.26}, {"member": "α-cristobalite SiO₂(101) with 4.9 single silanols per nm²", "r²SCAN+rVV10": -0.64, "CCSD(T) on a cluster": -0.84, "HSE06-D3(BJ)": -0.89, "rev-vdW-DF2": -0.6, "RPBE": 0.32, "ωB97M-V on a cluster": -0.87}], "agreement": {"margin": 0.03, "all methods but RPBE and ωB97M-V on a cluster and CCSD(T) on a cluster": {"on_each_member's_sign": {"agree": 5, "disagree": 0}, "on_each_pair's_order": {"agree": 9, "disagree": 0, "too_close_to_tell": 1}}, "all methods": {"on_each_member's_sign": {"agree": 0, "disagree": 5}, "on_each_pair's_order": {"agree": 2, "disagree": 6, "too_close_to_tell": 2}}, "HSE06-D3(BJ) against r²SCAN+rVV10": {"on_each_member's_sign": {"agree": 5, "disagree": 0}, "on_each_pair's_order": {"agree": 9, "disagree": 0, "too_close_to_tell": 1}, "mean_difference": -0.358, "mean_absolute_difference_as_percent_of_the_mean_size": 47.0, "mean_absolute_difference_in_changes_between_members_as_percent_of_their_mean_size": 37.0}, "rev-vdW-DF2 against r²SCAN+rVV10": {"on_each_member's_sign": {"agree": 5, "disagree": 0}, "on_each_pair's_order": {"agree": 9, "disagree": 0, "too_close_to_tell": 1}, "mean_difference": 0.04, "mean_absolute_difference_as_percent_of_the_mean_size": 8.9, "mean_absolute_difference_in_changes_between_members_as_percent_of_their_mean_size": 30.2}, "RPBE against r²SCAN+rVV10": {"on_each_member's_sign": {"agree": 0, "disagree": 5}, "on_each_pair's_order": {"agree": 2, "disagree": 6, "too_close_to_tell": 2}, "mean_difference": 1.14, "mean_absolute_difference_as_percent_of_the_mean_size": 149.3, "mean_absolute_difference_in_changes_between_members_as_percent_of_their_mean_size": 128.6}, "ωB97M-V on a cluster against r²SCAN+rVV10": {"on_each_member's_sign": {"agree": 3, "disagree": 0}, "on_each_pair's_order": {"agree": 3, "disagree": 0}, "mean_difference": -0.267, "mean_absolute_difference_as_percent_of_the_mean_size": 42.6, "mean_absolute_difference_in_changes_between_members_as_percent_of_their_mean_size": 26.5}}}, {"quantity": "the reaction energy, in eV", "methods_and_checks": [{"for": ["Si(100)-(2×1), with one H on each dimer atom"], "about": "Plane-wave PAW DFT on slabs in VASP 6.6.1, with no zero-point terms. A learned potential proposed the structures, r²SCAN+rVV10 converged them, and any other method is a single point on those. This sort of step hasn't been checked against measurements. Where 17 of our saddles' energies from the gas were set against experiments, mostly for small molecules on silicon and metals, r²SCAN+rVV10 was off by 0.38 eV on average (70% of their mean size), and too low in 16. On the same structures the error was 0.30 eV (55%) in rev-vdW-DF2, 0.28 eV (51%) in RPBE. These checks, and any counts of repeated searches, are from calculations in our DFT code, another code. On our DFT code's structures for 81 cases, VASP's barriers and energies differed from that code's by a mean 0.016 eV in r²SCAN+rVV10 (1.4% of their mean size), by 0.009 eV or less in HSE06-D3(BJ) and RPBE (under 1%), and by 0.031 eV in rev-vdW-DF2 (3%). In the 38 quickest of 64 cases that were repeated whole, r²SCAN+rVV10's values differed by a median 0.013 eV (1%). But three of those searches ended with another path or site, and had values up to fourfold, or 1.5 eV, apart. RPBE has no dispersion term, so can put a state that dispersion binds, as it does a large adsorbed molecule, far too high. The methods' agreement is therefore also counted without it. A value “on a cluster” is a hybrid's on the slab, corrected to the named method on a cluster that is cut from it, and so isn't independent of that hybrid's."}, {"for": ["amorphous SiO₂ with 4.1 OH per nm²", "α-cristobalite SiO₂(101) with 4.9 single silanols per nm²"], "about": "Plane-wave PAW DFT on slabs in VASP 6.6.1, with no zero-point terms. A learned potential proposed the structures, r²SCAN+rVV10 converged them, and any other method is a single point on those. This sort of step missed our check against measurements. Against 4 measured apparent activation energies, of silanes with silica's OH and of water with Al–CH₃, with zero-point terms added, r²SCAN+rVV10 was off by 0.27 eV on average (31% of their mean size), and too low in 2. On the same structures the error was 0.26 eV (30%) in HSE06-D3(BJ), 0.28 eV (33%) in rev-vdW-DF2, 0.48 eV (56%) in RPBE. Of 5 differences over 0.3 eV between those cases, r²SCAN+rVV10 had the right sign in 3, and was off by 0.45 eV (55%) on average. One reference was measured in supercritical CO₂, and one is our slope through two measured rates. No barrier of a metal precursor, or on a nitride, was checked. As a rough test of energies, one molecule's ligand exchanges in r²SCAN+rVV10 released this share of a whole cycle's measured heat, which includes the film's condensation: 72% for Al₂O₃. These checks, and any counts of repeated searches, are from calculations in our DFT code, another code. On our DFT code's structures for 81 cases, VASP's barriers and energies differed from that code's by a mean 0.016 eV in r²SCAN+rVV10 (1.4% of their mean size), by 0.009 eV or less in HSE06-D3(BJ) and RPBE (under 1%), and by 0.031 eV in rev-vdW-DF2 (3%). In the 38 quickest of 64 cases that were repeated whole, r²SCAN+rVV10's values differed by a median 0.013 eV (1%). But three of those searches ended with another path or site, and had values up to fourfold, or 1.5 eV, apart. RPBE has no dispersion term, so can put a state that dispersion binds, as it does a large adsorbed molecule, far too high. The methods' agreement is therefore also counted without it. A value “on a cluster” is a hybrid's on the slab, corrected to the named method on a cluster that is cut from it, and so isn't independent of that hybrid's."}, {"for": ["hydroxylated monoclinic HfO₂(-111), with 2.3 terminal OH and 2.3 bridging OH per nm²", "hydroxylated α-Al₂O₃(0001), with 15.3 bridging OH per nm²"], "about": "Plane-wave PAW DFT on slabs in VASP 6.6.1, with no zero-point terms. A learned potential proposed the structures, r²SCAN+rVV10 converged them, and any other method is a single point on those. This sort of step missed our check against measurements. Against 4 measured apparent activation energies, of silanes with silica's OH and of water with Al–CH₃, with zero-point terms added, r²SCAN+rVV10 was off by 0.27 eV on average (31% of their mean size), and too low in 2. On the same structures the error was 0.26 eV (30%) in HSE06-D3(BJ), 0.28 eV (33%) in rev-vdW-DF2, 0.48 eV (56%) in RPBE. Of 5 differences over 0.3 eV between those cases, r²SCAN+rVV10 had the right sign in 3, and was off by 0.45 eV (55%) on average. One reference was measured in supercritical CO₂, and one is our slope through two measured rates. No barrier of a metal precursor, or on a nitride, was checked. As a rough test of energies, one molecule's ligand exchanges in r²SCAN+rVV10 released this share of a whole cycle's measured heat, which includes the film's condensation: 72% for Al₂O₃. These checks, and any counts of repeated searches, are from calculations in our DFT code, another code. On our DFT code's structures for 81 cases, VASP's barriers and energies differed from that code's by a mean 0.016 eV in r²SCAN+rVV10 (1.4% of their mean size), by 0.009 eV or less in HSE06-D3(BJ) and RPBE (under 1%), and by 0.031 eV in rev-vdW-DF2 (3%). In the 38 quickest of 64 cases that were repeated whole, r²SCAN+rVV10's values differed by a median 0.013 eV (1%). But three of those searches ended with another path or site, and had values up to fourfold, or 1.5 eV, apart. RPBE has no dispersion term, so can put a state that dispersion binds, as it does a large adsorbed molecule, far too high. The methods' agreement is therefore also counted without it."}], "members": [{"member": "Si(100)-(2×1), with one H on each dimer atom", "note": "Its own record lists a doubt.", "r²SCAN+rVV10": 0.12, "HSE06-D3(BJ)": -0.28, "rev-vdW-DF2": 0.0, "RPBE": 0.87, "ωB97M-V on a cluster": -0.14}, {"member": "amorphous SiO₂ with 4.1 OH per nm²", "note": "It lies at whichever site of one amorphous patch its own search chose, so a difference from another member can be that of their sites.", "r²SCAN+rVV10": -0.79, "HSE06-D3(BJ)": -0.92, "rev-vdW-DF2": -0.7, "RPBE": -0.04}, {"member": "hydroxylated monoclinic HfO₂(-111), with 2.3 terminal OH and 2.3 bridging OH per nm²", "note": "Its own record lists a doubt. Its barrier is out of a deeper well, in which a ligand has passed to the surface.", "r²SCAN+rVV10": -1.39, "HSE06-D3(BJ)": -1.75, "rev-vdW-DF2": -1.2, "RPBE": -0.18}, {"member": "hydroxylated α-Al₂O₃(0001), with 15.3 bridging OH per nm²", "note": "In RPBE another of its products lies lower.", "r²SCAN+rVV10": -0.61, "HSE06-D3(BJ)": -0.98, "rev-vdW-DF2": -0.6, "RPBE": 0.85}, {"member": "α-cristobalite SiO₂(101) with 4.9 single silanols per nm²", "note": "In RPBE another of its products lies lower.", "r²SCAN+rVV10": -0.68, "HSE06-D3(BJ)": -0.81, "rev-vdW-DF2": -0.59, "RPBE": 0.08}], "agreement": {"margin": 0.03, "all methods but RPBE and ωB97M-V on a cluster": {"on_each_member's_sign": {"agree": 4, "disagree": 1}, "on_each_pair's_order": {"agree": 8, "disagree": 2}}, "all methods": {"on_each_member's_sign": {"agree": 2, "disagree": 3}, "on_each_pair's_order": {"agree": 7, "disagree": 2, "too_close_to_tell": 1}}, "HSE06-D3(BJ) against r²SCAN+rVV10": {"on_each_member's_sign": {"agree": 4, "disagree": 1}, "on_each_pair's_order": {"agree": 8, "disagree": 2}, "mean_difference": -0.278, "mean_absolute_difference_as_percent_of_the_mean_size": 38.7, "mean_absolute_difference_in_changes_between_members_as_percent_of_their_mean_size": 24.4}, "rev-vdW-DF2 against r²SCAN+rVV10": {"on_each_member's_sign": {"agree": 4, "disagree": 0, "too_close_to_tell": 1}, "on_each_pair's_order": {"agree": 9, "disagree": 0, "too_close_to_tell": 1}, "mean_difference": 0.052, "mean_absolute_difference_as_percent_of_the_mean_size": 13.9, "mean_absolute_difference_in_changes_between_members_as_percent_of_their_mean_size": 21.9}, "RPBE against r²SCAN+rVV10": {"on_each_member's_sign": {"agree": 3, "disagree": 2}, "on_each_pair's_order": {"agree": 9, "disagree": 0, "too_close_to_tell": 1}, "mean_difference": 0.986, "mean_absolute_difference_as_percent_of_the_mean_size": 137.3, "mean_absolute_difference_in_changes_between_members_as_percent_of_their_mean_size": 58.8}}}]}